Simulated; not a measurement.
{"formula": "Mg4Ag2Ga5", "space_group": "P2/m", "property": "Bader charges", "method": {"name": "r²SCAN, with Bader's analysis of the density", "program": "our DFT code", "known_error": "In our tests on over 100 crystals, our DFT code's and VASP's mean charges of an element differed by 0.01 e in the median, and by about 0.3 e at most, in perchlorates, where our DFT code's match a calculation with all the electrons."}, "notes": ["Sites are numbered by element in the order of the structure's list, and are given only where an element's atoms differ by 0.05 e or more.", "A Bader charge is not an oxidation state: in a salt it's usually smaller, and in an alloy it also counts how the atoms share the space.", "Our own script averages the atoms' charges, and gives any maximum of the density on a bond between two like atoms of a non-metal or metalloid to those atoms.", "Electrons between the atoms, as in an electride, count as an atom's unless the density has a maximum there."], "values": {"mean_charges_e": {"Mg": 1.55, "Ag": -1.14, "Ga": -0.79}, "charges_of_unlike_sites_e": {"Ga1": -0.69, "Ga2": -0.83, "Ga3": -0.79}, "mean_basin_volumes_Å3": {"Mg": 6.5, "Ag": 25.5, "Ga": 24.7}}, "structure": {"cell": {"a": 7.041, "b": 3.061, "c": 9.317, "beta": 94.35}, "sites": [["Mg", "2m", 0.2203, 0, 0.5557], ["Mg", "2m", 0.328, 0, 0.1071], ["Ag", "2n", 0.4354, 0.5, 0.357], ["Ga", "1b", 0, 0.5, 0], ["Ga", "2n", 0.0572, 0.5, 0.2942], ["Ga", "2n", 0.3071, 0.5, 0.8393]], "relaxed_in": "r²SCAN", "starting_structure": "a calculated one from the Alexandria database"}, "ground_state": {"method": "r²SCAN", "program": "our DFT code", "energy_above_hull_meV_per_atom": 47, "magnetic_order": "none"}, "run_times": {"this_property": ["Our DFT code, r²SCAN single point with Bader charges (11 atoms, 440 k-points): 16 s on 16 vCPUs (AMD EPYC)."]}}